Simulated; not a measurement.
{"formula": "Rb3CaCe2S6", "space_group": "C2/m", "property": "electric field gradients and quadrupole couplings", "method": {"name": "r²SCAN+rVV10", "program": "dft", "known_error": "In our tests on 74 crystals, none a known magnet or with a U, 83 quadrupole couplings lay typically 10% from the measured ones, but small ones can be far off, and in four salts with nearly degenerate d orbitals Fe's Mössbauer splittings were mostly 1.6 to 3 times too large."}, "notes": ["The gradients are for atoms at rest. Vzz is the tensor's principal value of largest size. A coupling is the size of eQVzz/h, for the isotope's tabulated quadrupole moment Q (Stone, IAEA, INDC(NDS)-0833, 2021). A site's number counts its element's sites in the structure's order.", "Spin–orbit coupling is left out, which can move the gradients at and beside Ce. In our tests it moved some heavy elements' by next to nothing, and Bi's in Bi₂Se₃ by over half.", "The gradients are those of the magnetic state, whose order, uneven filling of the orbitals or slight distortion can give a site a gradient or an asymmetry that the structure's symmetry forbids. Where it makes a site's atoms differ, the largest is given. An NQR line leaves out the hyperfine field of that order, which would split it.", "The remaining notes are on the crystal's structure and ground state.", "r²SCAN leaves the 4f electron of trivalent Ce at the Fermi level, which can make an insulator a metal. A partly filled 4f shell has several states in r²SCAN, and a calculation can end in one that is up to 0.1 eV per atom above the lowest.", "r²SCAN+rVV10 can give a metal moments that are too large, or that the real one lacks, and can choose the wrong order."], "caution": "Some of these results are doubtful; see the notes after them.", "values": {"sites": {"Rb1": {"Vzz_1e21_V_per_m2": -6.03, "asymmetry": 0.04, "Vzz_axis": "at 38° to its shortest bond (to S)", "isotope": "87Rb", "quadrupole_coupling_size_MHz": 19.5, "highest_NQR_line_MHz": 9.73}, "Rb2": {"Vzz_1e21_V_per_m2": -5.93, "asymmetry": 0.01, "Vzz_axis": "at 44° to its shortest bond (to S)", "isotope": "87Rb", "quadrupole_coupling_size_MHz": 19.1, "highest_NQR_line_MHz": 9.57}, "Ca": {"Vzz_1e21_V_per_m2": 1.12, "asymmetry": 0.1, "isotope": "43Ca", "quadrupole_coupling_size_MHz": 1.11, "highest_NQR_line_MHz": 0.237}, "Ce": {"Vzz_1e21_V_per_m2": null}, "S1": {"Vzz_1e21_V_per_m2": -0.25, "asymmetry": 0.18, "isotope": "33S", "quadrupole_coupling_size_MHz": 0.421, "highest_NQR_line_MHz": 0.212}, "S2": {"Vzz_1e21_V_per_m2": -0.32, "asymmetry": 0.27, "isotope": "33S", "quadrupole_coupling_size_MHz": 0.541, "highest_NQR_line_MHz": 0.274}}}, "structure": {"cell": {"a": 7.215, "b": 12.488, "c": 7.947, "beta": 107.58}, "sites": [["Rb", "2a", 0, 0, 0], ["Rb", "4g", 0, 0.337, 0], ["Ca", "2d", 0, 0.5, 0.5], ["Ce", "4h", 0, 0.1671, 0.5], ["S", "4i", 0.2236, 0, 0.6948], ["S", "8j", 0.2362, 0.3289, 0.6963]], "relaxed_in": "r²SCAN+rVV10", "starting_structure": "a calculated one from the Alexandria database"}, "ground_state": {"method": "r²SCAN+rVV10", "program": "dft", "energy_above_hull_meV_per_atom": 0, "magnetic_order": "antiferromagnetic", "kind_of_order_is_decided_in_this_method": false}, "notes_on_the_results": {"notes": ["In 10²¹ V/m², Vzz comes out as +5.57 (asymmetry 0.04) at Ce. That isn't given as a value, since the f shell may be partly filled, and this calculation can't be relied on for which of its orbitals are filled.", "At Ca, S1 and S2, a coarser mesh of k-points may change the gradient by up to a quarter, or by 0.04 × 10²¹ V/m² where it is small.", "The remaining notes are on the crystal's structure and ground state.", "The magnetic order is undecided, since the lowest states are too close to rank with confidence.", "The magnetic order is in doubt, since the runs that ranked the orders may have filled the orbitals differently.", "The ground state's Fermi level lies less than 0.1 eV above a gap of about 1.3 eV, with 2 electrons between them for every 24 atoms, and less than 0.1 eV below a gap of about 0.6 eV, with 2 holes between them for every 24 atoms."]}, "run_times": {"this_property": ["r²SCAN+rVV10 single point with electric field gradients, 2 runs (24 atoms, spin-polarised): 4.3 min (160 k-points) and 7.2 min (336 k-points) on 16 vCPUs (Intel Xeon)."]}}